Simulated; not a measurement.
{"formula": "Ni2V2O7", "space_group": "P2_1/c", "property": "relaxed structure and formation energy", "method": {"name": "r²SCAN+U (U = 2.4 eV on Ni and 1 eV on V)", "program": "dft", "known_error": "On oxides and halides with a U in our tests, it missed measured formation enthalpies by 0.03 eV per atom and volumes by 1% on average. Its competing phases and elements may have used one too. Put on one zero, their energies agreed within 0.13 meV per atom in nine of ten, but about one magnetic run in fifty ended in another state."}, "notes": ["A learned potential took the relaxation's first steps, and DFT finished it. No distortion of lower symmetry was looked for, except any that an order of spins or orbitals brings, so the crystal may be unstable against one.", "The hull is built from a list of measured and predicted phases of these elements, in the same method. Most of those were relaxed by a learned potential and then loosely by DFT, which in a few left the potential's cell as it was.", "The energies of the metals with a U, and of O₂, F₂ and Cl₂, each have a shift that is fitted to measured formation enthalpies.", "A label such as Ni1 counts that element's sites, in the structure's order.", "The formation energy is relative to Ni's fitted energy, V's fitted energy and O₂'s fitted energy.", "In our tests on oxides of divalent Mn or Ni, the gap in r²SCAN with a U was mostly too narrow, by up to 1.8 eV.", "r²SCAN+U can choose the wrong magnetic order, or give one to a crystal that really has none."], "caution": "Some of these results are doubtful; see the notes after them.", "values": {"formation_energy_eV_per_atom": -1.987, "energy_above_hull_meV_per_atom": 0, "band_gap_eV": 2.82, "gap_is_direct": true, "least_direct_gap_eV": 2.82, "density_g_per_cm3": 4.4, "volume_Å3_per_atom": 11.36, "magnetic_order": "antiferromagnetic", "kind_of_order_is_decided_in_this_method": false, "net_moment_μB_per_formula_unit": 0.0, "dimensions_of_bonding": 3, "is_polar": false, "nearest_neighbours_Å": {"V–O": 1.64, "Ni–O": 2.0}, "neighbours": {"Ni1 and Ni2": "6 O at 2.00 to 2.12 Å [NiO₆ octahedron, angles 84 to 99°]", "V1 and V2": "4 O at 1.64 to 1.85 Å [VO₄ tetrahedron, uneven bonds, angles 102 to 116°]", "O1, O2, O3, O4 and O7": "1 V at 1.69 to 1.71 Å and 2 Ni at 2.02 to 2.09 Å", "O5": "1 V at 1.64 Å and 1 Ni at 2.00 Å (V–O–Ni 141°)", "O6": "2 V at 1.83 and 1.85 Å (118° apart) and 1 Ni at 2.12 Å"}, "shortest_distances_of_other_pairs_Å": {"Ni–Ni": 2.94, "V–V": 3.16, "Ni–V": 3.32}, "lowest_mixture_of_other_formulas": [{"formula": "Ni3V2O8", "space_group": "Cmce", "share_of_atoms": 0.591, "formation_energy_eV_per_atom": -1.895, "structure_is_from": "the Materials Project"}, {"formula": "NiV2O6", "space_group": "P-1", "share_of_atoms": 0.409, "formation_energy_eV_per_atom": -2.107, "structure_is_from": "the Materials Project"}], "energy_above_that_mixture_meV_per_atom": -5}, "measured": ["Measured at an unlisted temperature: a = 6.515 Å, b = 8.303 Å, c = 9.350 Å and β = 99.86° (Sauerbrei et al., Acta Crystallographica B, 1974; COD 9007601). The relaxed volume is 0.3% larger. In the measured cell, the relaxed fractional coordinates put every atom within 0.03 Å of its measured place.", "Measured: volume 11.33 Å³/atom (diffraction)."], "structure": {"cell": {"a": 6.533, "b": 8.295, "c": 9.361, "beta": 99.97}, "sites": [["Ni", "4e", 0.1463, 0.1215, 0.4633], ["Ni", "4e", 0.3035, 0.1127, 0.1792], ["V", "4e", 0.1942, 0.0191, 0.8128], ["V", "4e", 0.362, 0.7404, 0.0315], ["O", "4e", 0.0282, 0.0836, 0.2477], ["O", "4e", 0.1467, 0.6206, 0.9933], ["O", "4e", 0.1691, 0.1307, 0.9599], ["O", "4e", 0.2557, 0.1416, 0.6813], ["O", "4e", 0.3207, 0.6256, 0.6519], ["O", "4e", 0.3961, 0.6305, 0.3763], ["O", "4e", 0.4272, 0.1262, 0.3949]], "relaxed_in": "r²SCAN+U (U = 2.4 eV on Ni and 1 eV on V)", "before_relaxation": {"source": "a measured one from the Crystallography Open Database", "space_group": "P2_1/c", "cell": {"a": 6.515, "b": 8.303, "c": 9.35, "beta": 99.86}, "sites": [["Ni", "4e", 0.1464, 0.1213, 0.4633], ["Ni", "4e", 0.3051, 0.1132, 0.1794], ["V", "4e", 0.1946, 0.0185, 0.813], ["V", "4e", 0.3621, 0.7398, 0.0312], ["O", "4e", 0.028, 0.0849, 0.2497], ["O", "4e", 0.145, 0.6207, 0.9918], ["O", "4e", 0.1689, 0.1306, 0.9608], ["O", "4e", 0.2571, 0.14, 0.6808], ["O", "4e", 0.318, 0.6274, 0.6514], ["O", "4e", 0.399, 0.6313, 0.3758], ["O", "4e", 0.4271, 0.1249, 0.394]]}}, "notes_on_the_results": {"notes": ["Through its 6 O, Ni1 shares edges with 3 Ni, and corners with 6 V. Through its 6 O, Ni2 shares edges with 2 Ni, and corners with 7 V. Through its 4 O, V1 shares corners with 7 Ni and 1 V (V–O–V 118°). Through its 4 O, V2 shares corners with 6 Ni and 1 V (V–O–V 118°).", "Another structure of this formula, one built by analogy with a form of Mn₂V₂O₇, in space group C2/m, lies 52 meV per atom above the crystal.", "The relaxed crystal is itself among the listed phases, one from the Materials Project, and the Materials Project or the COD lists a sample in its space group.", "The magnetic order is undecided, since the lowest states are too close to rank with confidence.", "Occupations of the d shells' natural orbitals, out of 1 for each spin, with U = 2.4 eV on Ni and 1 eV on V: Ni1, majority 1.00, 0.99 × 2, 0.98 × 2 and minority 0.99 × 3, 0.14 × 2; Ni2, majority 1.00 × 2, 0.99 × 2, 0.98 and minority 0.99 × 3, 0.14, 0.13; V1, majority 0.36, 0.35, 0.32, 0.30, 0.29 and minority 0.36, 0.34, 0.32, 0.30, 0.27; V2, majority 0.37, 0.35, 0.32, 0.31, 0.27 and minority 0.36, 0.35, 0.31, 0.30, 0.28.", "The band gap is direct, at the zone-boundary point k = (0, 0, 0.5). Here k is in the reciprocal axes of the conventional cell."]}, "run_times": {"relaxation_and_ground_state": ["The learned potential PET-OMat, first guess at the structure, which DFT may not use (44 atoms): 14 s on 4 vCPUs (AMD EPYC).", "r²SCAN+U single point, 3 runs (44 atoms, spin-polarised): from 74 s (24 k-points) to 4.3 min (72 k-points) on 4 vCPUs, summing to 8.6 min.", "r²SCAN+U single point, 56 runs: from 7 s (44 atoms, 24 k-points, light settings) to 48 s (88 atoms, 12 k-points, spin-polarised, light settings) on 16 vCPUs, summing to 26 min.", "r²SCAN+U relaxation (44 atoms, 24 k-points, spin-polarised, 6 steps): 58 s on 16 vCPUs (Intel Xeon).", "r²SCAN+U single point with band energies (44 atoms, 72 k-points, bands at 72 k-points, spin-polarised): 7 s on one H100 GPU.", "r²SCAN+U single point with band energies (44 atoms, 72 k-points, bands at 17 k-points, spin-polarised): 3.8 min on 4 vCPUs (AMD EPYC 9R45).", "r²SCAN+U single point with band energies (44 atoms, 72 k-points, bands at 20 k-points, spin-polarised): 63 s on 16 vCPUs (AMD EPYC).", "Together these used 8.3 vCPU-hours and 7 s of an H100."]}}